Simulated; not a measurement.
{"formula": "C5H9LiO2", "space_group": "P2_1/c", "property": "effective masses", "method": {"name": "r²SCAN+rVV10 without spin–orbit coupling or phonons, as the bare bands' conductivity masses, averaged over each edge's carriers at 300 K", "program": "The DFT code and BoltzTraP2 26.3.1"}, "notes": ["The layers lie in the bc plane.", "A carrier's mass is the harmonic mean over directions.", "The distance to the next band is the least at one k-point, among the states within 0.1 eV of the edge.", "A density-of-states mass gives the effective density of states at 300 K, and can lie under the conductivity mass where a band isn't parabolic.", "Values are capped at 50 mₑ. A heavier mass is only rough, and the interpolation's noise can make it far too light.", "Coordinates of k are in the reciprocal axes of the conventional cell.", "The remaining notes are on the crystal's structure and ground state.", "The gap in r²SCAN+rVV10 is typically 20 to 30% too narrow, by our tests."], "caution": "Some of these results are doubtful; see the notes after them.", "values": {"electron_mass_mₑ": 4.3, "electron_masses_by_direction_mₑ": {"along b": 2.3, "along c": 3.8, "normal to the bc plane": "over 50"}, "electron_mass_within_layers_mₑ": 2.9, "electron_density_of_states_mass_mₑ": 4.1, "effective_density_of_conduction_states_at_300_K_per_cm3": 2.1e+20, "conduction_bottom_at": "zone-boundary point k = (0.5, 0, 0)", "distance_to_the_next_conduction_band_eV": 0.07, "hole_mass_mₑ": 33, "hole_masses_by_direction_mₑ": {"along b": 18, "along c": 29, "normal to the bc plane": "over 50"}, "hole_mass_within_layers_mₑ": 22, "hole_density_of_states_mass_mₑ": 14, "effective_density_of_valence_states_at_300_K_per_cm3": 1.3e+21, "valence_top_at": "zone-boundary point k = (0.5, 0, 0)", "distance_to_the_next_valence_band_eV": 0.0}, "structure": {"cell": {"a": 14.182, "b": 4.891, "c": 8.311, "beta": 96.84}, "sites": [["Li", "4e", 0.0036, 0.0998, 0.1459], ["H", "4e", 0.1488, 0.1551, 0.4063], ["H", "4e", 0.214, 0.196, 0.5954], ["H", "4e", 0.2235, 0.7984, 0.8695], ["H", "4e", 0.2825, 0.7142, 0.566], ["H", "4e", 0.3143, 0.1056, 0.291], ["H", "4e", 0.3687, 0.1414, 0.4902], ["H", "4e", 0.3898, 0.6336, 0.2802], ["H", "4e", 0.4481, 0.6897, 0.4769], ["H", "4e", 0.4754, 0.6034, 0.8143], ["C", "4e", 0.1027, 0.5948, 0.0889], ["C", "4e", 0.182, 0.0401, 0.5118], ["C", "4e", 0.2563, 0.6573, 0.9621], ["C", "4e", 0.3397, -0.0106, 0.4005], ["C", "4e", 0.4178, 0.7077, 0.8657], ["O", "4e", 0.0584, 0.047, 0.6832], ["O", "4e", 0.083, 0.6587, 0.5561]], "relaxed_in": "r²SCAN+rVV10", "starting_structure": "a measured one from the Crystallography Open Database"}, "ground_state": {"method": "r²SCAN+rVV10", "program": "dft", "energy_above_hull_meV_per_atom": 51, "magnetic_order": "none"}, "notes_on_the_results": {"notes": ["Electrons, whose edge lies at the zone-boundary point k = (0.5, 0, 0): 2.31 mₑ along b, 3.83 along c and 930 normal to the bc plane, with a harmonic mean of 4.32. Within the layers the mass runs from 2.31 mₑ along b to 3.83 along c, with a harmonic mean of 2.88. Their density-of-states mass, with all bands and valleys, is 4.12 mₑ. At the edge's own wavevector, the next band lies 0.20 eV higher. Among the states within 0.1 eV of the edge, that vertical distance falls to about 0.07 eV.", "Holes, whose edge lies at the zone-boundary point k = (0.5, 0, 0): 18.3 mₑ along b, 28.8 along c and 730 normal to the bc plane, with a harmonic mean of 33.1. Within the layers the mass runs from 18.3 mₑ along b to 28.8 along c, with a harmonic mean of 22.4. Their density-of-states mass, with all bands and valleys, is 13.9 mₑ. At the edge's own wavevector, the next band lies 0.07 eV lower. Among the states within 0.1 eV of the edge, that vertical distance falls to zero.", "The remaining notes are on the crystal's structure and ground state.", "Its volume ends 9% smaller and its cell's c ends 6% shorter than in the measured structure from which it began. The calculation leaves out thermal and zero-point expansion."], "on_the_method": {"known_error": "We have no test on bands as narrow as its electrons' and holes', whose masses depend strongly on the functional, and whose real carriers often hop as small polarons."}}, "run_times": {"this_property": ["r²SCAN+rVV10 single point with band energies, 5 runs (68 atoms, 18 k-points): from 14 s (bands at 33 k-points) to 70 s (bands at 320 k-points) on 16 vCPUs (AMD EPYC), summing to 3.4 min.", "BoltzTraP2, band interpolation and Boltzmann transport (68 atoms, 11 bands, 203 irreducible k-points): 4 s on 4 vCPUs (AMD EPYC).", "Together these used 55 vCPU-minutes."]}}